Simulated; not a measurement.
{"formula": "Pd3GeSe", "space_group": "Pmc2_1", "property": "optical response and colour of a metal", "method": {"name": "r²SCAN", "program": "dft", "known_error": "In our tests on 21 metals, its reflectance near 633 nm missed the measured one by 4 percentage points in the median, but by 19 to 28 in copper, TiN and AuAl₂, and in an earlier test by 38 in VN."}, "notes": ["The spectrum is that of independent particles, without local fields or spin–orbit coupling. The free electrons' damping isn't calculated, but taken as 0.1 eV. The transitions between bands are smeared by 0.1 eV, and their lifetimes, which would smooth peaks and dips, are left out.", "A reflectance is a flat surface's at normal incidence, and the colour is that of its mirror reflection in daylight. They and ε are means over polarisations. The film is free-standing and has that mean ε, and the sunlight is AM1.5G. The sphere is far smaller than the wavelength, and a value for a range is a mean over photon energy. The dip is the lowest clear local minimum from 390 to 750 nm, and its place is only rough.", "The lowest plasmon is taken as the first energy at which ε₁ rises through zero with an ε₂ under 2, or under 5 if that zero is sharp. The strongest peak of energy loss can lie far higher. Over 8 eV ε₁ often grazes zero, so the plasmon can be many eV wide, and another zero could have counted. Its energy hasn't been tested against measurement."], "structure": {"cell": {"a": 3.953, "b": 7.393, "c": 6.238}, "sites": [["Pd", "2a", 0, 0.0814, 0], ["Pd", "2a", 0, 0.3016, 0.3843], ["Pd", "2b", 0.5, 0.1761, 0.6672], ["Ge", "2b", 0.5, 0.1428, 0.2537], ["Se", "2a", 0, 0.3701, 0.7786]], "relaxed_in": "r²SCAN", "starting_structure": "a calculated one from the Alexandria database"}, "values": {"unscreened_plasma_energy_of_free_electrons_eV": 2.68, "least_unscreened_plasma_energy_over_polarisations_eV": 2.13, "polarisation_of_plasmon_and_onset": "along a", "lowest_plasmon_eV": 13.86, "interband_onset_eV": null, "reflectance_percent": {"450 nm": 54, "550 nm": 51, "633 nm": 52, "650 nm": 52}, "permittivity_at_633_nm": {"ε1": -0.68, "ε2": 18}, "dip_in_reflectance": {"wavelength_nm": 520, "reflectance_percent": 49}, "interband_ε2": {"0.5 eV": 68, "0.75 eV": 43, "1 eV": 35, "1.25 eV": 31, "1.5 eV": 26, "2 eV": 18, "3 eV": 11, "5 eV": 5.8}, "plasmonic_quality_−ε1/ε2_at_633_nm": 0.04, "colour_CIELAB": {"L*": 77, "a*": 3, "b*": -2, "C*": 3}, "sunlight_absorbed_by_an_opaque_piece_percent": 43, "daylight_through_a_10_nm_film_percent": 27, "width_of_hyperbolic_range_eV": 0.0, "absorption_of_a_small_sphere_in_water_um2_per_um3": {"400 to 700 nm": 18, "700 to 1350 nm": 5.5}, "mean_interband_ε2_from_800_to_2500_nm": 39}, "ground_state": {"method": "r²SCAN", "program": "dft", "energy_above_hull_meV_per_atom": 120, "magnetic_order": "none"}, "notes_on_the_results": {"notes": ["The free electrons' plasma energy is 2.68 eV (3.3 along a, 2.1 along b and 2.5 along c). The plasmon is given for light polarised along a, where the crystal conducts best. That polarisation's ε₁ first rises through zero at 0.34 eV, but with an ε₂ of 86 that is too damped to count as a plasmon. The lowest zero that is sharp, or has little loss, is the plasmon at 13.86 eV.", "Up to 8 eV, the mean ε₂ of the transitions between bands has a local peak of 68 at 0.5 eV. For light polarised along a, the ε₂ of the transitions between bands is already over 1 at 0.3 eV, the lowest energy that is looked at, so no onset is given. A clear window, in which it stays under 1 just above the plasmon, is looked for only where the plasmon lies under 5 eV.", "At 633 nm, by axis, ε is −0.15 + 16i along a, −2.4 + 22i along b and 0.56 + 17i along c. Depending on the polarisation, it reflects 50% along a, 57% along b and 50% along c, a contrast of 7 points.", "The absorption of a small sphere of it in water has no strong, clear peak between 0.5 and 5 eV, but rises to 68 μm² per μm³ by 5 eV. The sphere's plasmon needs ε₁ near −3.5 and a small ε₂.", "From 5.73 eV to 7.05 eV, ε₁ is negative for one polarisation and positive for another, and that is the widest of several such stretches. But to count as hyperbolic it has to be larger in size than ε₂ in both, and no such range is 0.05 eV wide. Within that stretch it comes nearest at 6.69 eV, where ε is −0.08 + 5.0i along a, 0.83 + 4.8i along b and −0.65 + 3.9i along c."]}, "run_times": {"this_property": ["r²SCAN single point with independent-particle optics (10 atoms, 320 k-points, 160-point k-mesh for the optics, 170 bands, k·p interpolation between the k-points): 4.2 min on 4 vCPUs (Intel Xeon)."]}}